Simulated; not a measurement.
{"formula": "GaMo4Te4Se4", "space_group": "F-43m", "property": "dielectric response", "method": {"name": "r²SCAN finite displacements for the vibrations and the Born charges, by forces and Berry phases, and PBEsol+U (U = 4.38 eV on Mo) perturbation theory for the electronic permittivity, at 0 K, in its magnetic order and averaged over that order's domains", "program": "dft", "known_error": "In our tests on magnetic insulators, nearly all with a U, PBEsol's electronic permittivity on its own structures was typically 17% above the measured one (17 crystals, whose mean errors ran from 5 to 40%), and in CrN, where it stood in as it does here, both permittivities were about 35% above those of one measured film, but no tested crystal had a moment on a 4d or 5d metal."}, "notes": ["Those differ slightly, which adds to the error of any difference between the runs, and can by itself fail a check.", "The indices and the reflectance, at normal incidence, hold well below the gap and above the vibrations, and the polarisability is by Clausius and Mossotti's relation.", "Tensors have x along a and y in the plane of a and b, and a Born tensor is that of the atom at its site's listed position, with a row for each direction of the field.", "The listed frequencies are harmonic, at Γ and transverse, with each degenerate set given once. Stability away from Γ wasn't calculated.", "The values leave out spin–orbit coupling.", "The remaining notes are on the crystal's structure and ground state.", "r²SCAN can choose the wrong magnetic order, or give one to a crystal that really has none."], "caution": "Some of these results are doubtful; see the notes after them.", "structure": {"cell": {"a": 10.74}, "sites": [["Ga", "4a", 0, 0, 0], ["Mo", "16e", 0.405, 0.405, 0.405], ["Te", "16e", 0.1372, 0.1372, 0.1372], ["Se", "16e", 0.6304, 0.6304, 0.6304]], "relaxed_in": "r²SCAN", "starting_structure": "a calculated one from the Materials Project"}, "values": {"static_permittivity": 14.9, "electronic_permittivity": 14.6, "ionic_permittivity": 0.31, "refractive_index": 3.82, "principal_refractive_indices": [3.817, 3.817, 3.817], "birefringence": 0.0, "reflectance_below_the_gap": 0.342, "electronic_polarisability_Å3_per_formula_unit": 60.5, "static_permittivity_tensor": [[14.9, 0, 0], [0, 14.9, 0], [0, 0, 14.9]], "electronic_permittivity_tensor": [[14.6, 0, 0], [0, 14.6, 0], [0, 0, 14.6]], "born_charges_e": [{"site": "Ga", "mean": 1.54}, {"site": "Mo", "mean": -0.4, "tensor": [[-0.4, 0.53, 0.53], [0.53, -0.4, 0.53], [0.53, 0.53, -0.4]]}, {"site": "Te", "mean": -0.36, "tensor": [[-0.36, -0.1, -0.1], [-0.1, -0.36, -0.1], [-0.1, -0.1, -0.36]]}, {"site": "Se", "mean": 0.38, "tensor": [[0.38, -0.1, -0.1], [-0.1, 0.38, -0.1], [-0.1, -0.1, 0.38]]}], "infrared_active_frequencies_cm-1": [93, 121, 155, 218, 240, 322], "permittivity_that_each_adds": [0.01, 0.07, 0.1, 0.01, 0.09, 0.03], "other_optical_frequencies_cm-1": [86, 108, 122, 135, 194, 220, 262, 264, 288], "highest_polar_longitudinal_frequency_cm-1": 323}, "ground_state": {"method": "r²SCAN", "program": "dft", "energy_above_hull_meV_per_atom": 0, "magnetic_order": "ferromagnetic", "kind_of_order_is_decided_in_this_method": false}, "notes_on_the_results": {"notes": ["Perturbation theory here doesn't take r²SCAN with spin, so the electronic permittivity is PBEsol+U's, on the same structure. HSE06 gave no electronic permittivity. The response to a field didn't converge with the k-points of our usual mesh, and no finer one was run. So PBEsol stood in for HSE06, with a U of 4.38 eV on Mo. In our tests PBEsol+U's value was 8 to 34% above HSE06's in seven magnets, and 81% in one with a narrow gap, so it doesn't compare well with another crystal's in HSE06.", "Of the 0.31 that the ions add to the mean permittivity, 0.10 comes from the vibration at 155 cm⁻¹ (kinetic energy 50% Te, 30% Se and 18% Mo), 0.09 from that at 240 cm⁻¹ (62% Ga and 33% Te) and 0.07 from that at 121 cm⁻¹ (37% Mo, 37% Se and 26% Te). The polar vibrations' mean frequency, weighted by what each adds and taken over inverse squares, is 164 cm⁻¹. That leaves out those under 121 cm⁻¹, which together add only 0.01.", "The lowest optical vibration's kinetic energy is 50% Se, 27% Te and 24% Mo, and the highest one's 51% Se and 48% Mo.", "In this method a strain lowers the structure's energy, so it is mechanically unstable, and these values are for it undistorted.", "With so narrow a gap the electronic permittivity can be far off.", "A comparison in PBEsol, with a U of 4.38 eV on Mo, on the crystal relaxed again, gave no result. In PBEsol+U the crystal has no gap, so it screens a steady field completely. That relaxation, and any run in PBEsol with phonons or Berry phases, count in this record's times, but not in its values.", "The remaining notes are on the crystal's structure and ground state.", "The magnetic order is undecided, since the lowest states are too close to rank with confidence.", "A distortion to a lower symmetry strains the crystal by up to 0.9% and shifts atoms by up to 0.05 Å, which is averaged out in the structure that is given.", "In r²SCAN, a gap as narrow as this crystal's is often half the real one, or less."]}, "run_times": {"this_property": ["r²SCAN finite-difference Γ-point phonons with their ground state (13 atoms, 5×5×5 k-mesh, spin-polarised): 11 min on 16 vCPUs (AMD EPYC).", "r²SCAN single point with Berry-phase polarisation, 28 runs (13 atoms, 5×5×5 k-mesh, spin-polarised): 68 s to 4.1 min each on 16 vCPUs, summing to 56 min.", "HSE06 single point (13 atoms, 3×3×3 k-mesh, spin-polarised): 73 s on 16 vCPUs (AMD EPYC).", "HSE06 DFPT permittivity and Born charges with their ground state (13 atoms, 3×3×3 k-mesh, spin-polarised): 36 min on 32 vCPUs (AMD EPYC).", "PBEsol+U single point, 3 runs (13 atoms, spin-polarised): from 25 s (16 k-points, light settings) to 35 s (3×3×3 k-mesh) on 4 vCPUs (AMD EPYC), summing to 85 s.", "PBEsol+U search for the lowest filling of the orbitals, 3 runs (13 atoms, 2×2×2 k-mesh, spin-polarised, light settings): 10 s to 6.4 min each on 4 vCPUs (AMD EPYC), summing to 6.8 min.", "PBEsol+U single point, 14 runs (13 atoms, spin-polarised): from 10 s (16 k-points, light settings) to 46 s (5×5×5 k-mesh) on 4 vCPUs (AMD EPYC), summing to 3.4 min.", "PBEsol+U single point (13 atoms, 300 k-points, spin-polarised): 32 s on 16 vCPUs (AMD EPYC).", "PBEsol+U single point with band energies, 4 runs (13 atoms, spin-polarised): from 20 s (5×5×5 k-mesh, bands at 24 k-points) to 84 s (300 k-points, bands at 153 k-points) on 16 vCPUs (AMD EPYC), summing to 3.0 min.", "PBEsol+U DFPT permittivity and Born charges with their ground state (13 atoms, 5×5×5 k-mesh, 10×10×10 k-mesh for the field's response in a reduced basis, spin-polarised): 11 min on 32 vCPUs (Intel Xeon).", "PBEsol+U relaxation, 2 runs (13 atoms, spin-polarised): 30 s (4×4×4 k-mesh, 9 steps) and 34 s (5×5×5 k-mesh, 6 steps) on 16 vCPUs (AMD EPYC).", "Together these used 46 vCPU-hours."]}}